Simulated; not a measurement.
{"formula": "KLiYF5", "space_group": "P2_1/c", "property": "Seebeck coefficient against doping and temperature", "of": {"carriers": "holes"}, "method": {"name": "Boltzmann equation at a constant relaxation time, on HSE06's bands with spin–orbit coupling, as our own script fitted them to its levels and r²SCAN's", "program": "The DFT code and BoltzTraP2 26.3.1", "known_error": "In our only tests with gaps over 1 eV in r²SCAN, on three oxides and TiCoSb, whose gaps reach 2.2 eV, it fell short of all 14 measured coefficients, typically by a third. Our checks add no k-points between the lines that a note describes, so a value can occasionally be off by several times what they show, above all where many bands cross near an edge, as in a supercell."}, "notes": ["Each mass is that of one parabolic band with as many holes and the same conductivity or Seebeck coefficient.", "While one sign of carrier conducts, the coefficient depends on how the relaxation time changes with energy, and not on its length. The second set of values has scattering in proportion to the density of states, which in doped crystals missed measurements by more, nearly always falling short, and sometimes had the wrong sign.", "Doping only moves the Fermi level in the static crystal's bands, which is crude at 10²¹ per cm³. Phonon drag and polarons are left out, and whether the crystal can be so doped or so heated isn't calculated.", "The remaining notes are on the crystal's structure and ground state.", "The gap of a halide in r²SCAN is typically 25 to 35% too narrow, by our tests."], "caution": "Some of these results are doubtful; see the notes after them.", "values": {"net_doping_per_cm3": [1e+18, 1e+19, 1e+20, 1e+21], "seebeck_coefficient_microvolt_per_K": {"300 K": [782, 584, 385, 184], "600 K": [829, 631, 432, 233], "900 K": [864, 666, 467, 269]}, "seebeck_coefficient_with_scattering_by_density_of_states_microvolt_per_K": {"300 K": [770, 572, 373, 173], "600 K": [816, 618, 419, 219], "900 K": [849, 651, 452, 253]}, "seebeck_coefficient_by_axis_microvolt_per_K": {"best conducting": {"300 K": [779, 580, 382, 180], "600 K": [817, 618, 420, 218], "900 K": [846, 647, 449, 249]}, "second": {"300 K": [799, 601, 403, 211], "600 K": [892, 693, 495, 300], "900 K": [930, 732, 533, 335]}, "third": {"300 K": [null, null, null, null], "600 K": [971, 772, 574, 371], "900 K": [null, null, null, null]}}, "conductivity_over_relaxation_time_1e18_per_ohm_m_s": {"300 K": [0.0041, 0.041, 0.4, 3.7], "600 K": [0.0023, 0.023, 0.22, 2.1], "900 K": [0.0014, 0.014, 0.14, 1.4]}, "conductivity_over_relaxation_time_by_axis_1e18_per_ohm_m_s": {"best conducting": {"300 K": [0.011, 0.11, 1.1, 10], "600 K": [0.0059, 0.059, 0.58, 5.4], "900 K": [0.0035, 0.035, 0.35, 3.3]}, "second": {"300 K": [0.00084, 0.0084, 0.083, 0.76], "600 K": [0.00066, 0.0066, 0.066, 0.64], "900 K": [0.00058, 0.0057, 0.057, 0.57]}, "third": {"300 K": [null, null, null, null], "600 K": [0.00023, 0.0023, 0.023, 0.24], "900 K": [null, null, null, null]}}, "fermi_level_below_the_valence_band_top_eV": {"300 K": [-0.19, -0.13, -0.07, -0.01], "600 K": [-0.43, -0.31, -0.19, -0.07], "900 K": [-0.69, -0.51, -0.33, -0.15]}, "conductivity_mass_in_electron_masses": {"300 K": [6.9, 6.9, 7.0, 7.6], "600 K": [12, 12, 13, 14], "900 K": [19, 19, 20, 21]}, "seebeck_mass_in_electron_masses": {"300 K": [9.3, 9.3, 9.2, 8.4], "600 K": [6.7, 6.7, 6.7, 6.3], "900 K": [5.9, 5.9, 5.9, 5.7]}, "highest_power_factor_over_relaxation_time_1e10_W_per_m_K2_s": {"300 K": 13, "600 K": 11, "900 K": 9.9}, "doping_at_that_power_factor_per_cm3": {"300 K": 9e+20, "600 K": 1e+21, "900 K": 1e+21}, "seebeck_coefficient_at_that_power_factor_microvolt_per_K": {"300 K": 191, "600 K": 233, "900 K": 269}, "gap_of_these_bands_eV": 9.56}, "structure": {"cell": {"a": 6.447, "b": 11.697, "c": 6.269, "beta": 113.58}, "sites": [["K", "4e", 0.0551, 0.1508, 0.0408], ["Li", "4e", 0.4394, 0.745, 0.5391], ["Y", "4e", 0.3176, 0.5026, 0.18], ["F", "4e", 0.044, 0.5095, 0.8249], ["F", "4e", 0.276, 0.6966, 0.2218], ["F", "4e", 0.2908, 0.175, 0.7834], ["F", "4e", 0.3345, 0.5331, 0.549], ["F", "4e", 0.4619, 0.1058, 0.4627]], "relaxed_in": "r²SCAN", "starting_structure": "a measured one from the Crystallography Open Database"}, "ground_state": {"method": "r²SCAN", "program": "dft", "energy_above_hull_meV_per_atom": 0, "magnetic_order": "none"}, "notes_on_the_results": {"notes": ["The holes are so heavy that they may hop rather than move in bands, which the calculation assumes.", "The bands are r²SCAN's, corrected by a fit to HSE06's own levels at 37 k-points. Near the edges the fit misses a point that is left out of it by about 2 meV, on average.", "The bands have a gap of 9.56 eV, against a gap of 8.19 eV in r²SCAN with spin–orbit coupling.", "Within 0.3 eV of their top, the valence bands have maxima at Γ (one valley), at the zone-boundary point k = (0, 0.5, 0) (one valley), at Γ (one valley, 0.09 eV lower), at the zone-boundary point k = (0.5, 0, −0.5) (one valley, 0.11 eV lower) and further off at other points. Here k is in the reciprocal axes of the conventional cell. Valleys with a barrier of under 15 meV between them count as one. Where two bands cross, the interpolation can make the crossing look like a valley.", "The sums count the calculated bands' states within 1.2 eV of the band edges, with BoltzTraP2's limit on the Fermi function's argument (fd._FD_XMAX) set to 60. For the second set, our script finds the mean squared velocity at each energy in bins of 0.005 meV, on up to eight randomly shifted k-meshes.", "BoltzTraP2 interpolated the bands from 693 k-points that symmetry leaves distinct, and misses further points near the edges by about 1 meV. The crystal's lattice planes lie up to 11.7 Å apart, so each k-point near a band edge was put on a line of 16 across the zone, at right angles to those planes. As a check, the sums were repeated with lines of half as many, and with a Fourier series that is smoother from one line to the next, each time with other random shifts. That changes the given tables of Seebeck coefficients and conductivities by 4% or less, with a coefficient's size taken as at least 86 μV/K and at most 500. Any that it changes by over 5%, or doesn't give, is null, as is an axis's coefficient wherever its conductivity is. So is any mass or power factor that rests on one, or itself changes by over 10%, or whose best doping isn't settled. The values along an axis are null wherever it conducts under 2% as well as the best, since the fit's errors of a few meV can exceed the bands' own dispersion along it.", "The values without an axis are for grains of all orientations side by side. In so low a symmetry the axes are the conductivity's principal ones, which are found anew at each doping and temperature. It can conduct under 5% as well along the third as it does at best, so the coefficient there is of little use.", "The highest power factor is sought among the dopings of 10¹⁷ to 10²¹ per cm³ that give the coefficient the carriers' own sign, and leave the Fermi level within 0.5 eV of the gap. At 600 and 900 K it is still rising at one of those limits."]}, "run_times": {"this_property": ["r²SCAN+SOC single point with band energies, 7 runs (32 atoms, 24 k-points): from 13 s (bands at 7 k-points) to 93 s (bands at 46 k-points) on 16 vCPUs, summing to 6.0 min.", "Gaussian-process model of a hybrid's correction to the bands, 3 runs: 1 to 2 s each on 4 vCPUs (Intel Xeon), summing to 5 s.", "HSE06+SOC single point with band energies, 5 runs (32 atoms, 12 k-points, bands at 6 k-points, light settings): 2.1 to 4.1 min each on 32 vCPUs (Intel Xeon), summing to 15 min.", "r²SCAN+SOC single point with band energies, 9 runs (32 atoms, 24 k-points): from 2.3 min to 9.8 min (both of those: bands at 61 k-points) on 16 vCPUs (Intel Xeon), summing to 34 min.", "BoltzTraP2, band interpolation and Boltzmann transport, 3 runs (32 atoms, 41 bands): from 61 s to 81 s (both of those: 693 irreducible k-points) on 4 vCPUs (Intel Xeon), summing to 3.5 min.", "BoltzTraP2, band interpolation and search for valleys (32 atoms, 41 bands, 155 irreducible k-points): 2 s on 4 vCPUs (Intel Xeon).", "Together these used 19 vCPU-hours."]}}